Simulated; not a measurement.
{"series": "A free film of polar orthorhombic (Pca2₁) Hf0.5Zr0.5O2 with (111) faces, 5 layers of cations thick, with its lattice free", "what_changes": "what cancels the polarisation's bound charge", "about": "These values are gathered from the members' own records, and the series may have further members that aren't given here. A pair of members is compared in the methods that have both. The methods disagree on it if two put it in opposite orders, each by more than any stated margin, and it's otherwise too close to tell if one is within that margin. Signs are counted likewise. A percentage is null where the mean size is within the margin. Agreement between methods doesn't show that they're right.", "quantities": [{"quantity": "the film's gap, in eV", "methods_and_checks": [{"for": ["nothing"], "about": "Single points, in VASP unless another code is named, on r²SCAN+rVV10 structures that the learned potential PET-MAD searched, at 0 K with static nuclei. One-shot HSE06 is HSE06's energy and levels on r²SCAN+rVV10's orbitals, without self-consistency. The crystals' ionisation energies in HSE06, one-shot or self-consistent, against 9 from photoemission on oxides and GaN: 7% off on average (our mark is 10%), and 3 are too large in size; the changes between them are 71% off (mark 50%), and 24 of 27 go the right way. This missed our marks. A search with twice the effort, from another seed, found a lower form, by over 0.02 J/m², in 0 of 40 bare films that keep their phase. The largest gain was 0.00 J/m², or 0% of their mean surface energy. The records give the forms so found, but a film with no such start may have missed as much. One-shot gaps are wider than self-consistent ones by 10% in TiO2, 32% in CeO2, and within 5% of them in our other compounds that had both."}, {"for": ["1 × (OH⁻ added on the polarisation's positive face and H⁺ added on its negative one)"], "about": "Single points, in VASP unless another code is named, on r²SCAN+rVV10 structures that the learned potential PET-MAD searched, at 0 K with static nuclei. One-shot HSE06 is HSE06's energy and levels on r²SCAN+rVV10's orbitals, without self-consistency. The crystals' ionisation energies in HSE06, one-shot or self-consistent, against 9 from photoemission on oxides and GaN: 7% off on average (our mark is 10%), and 3 are too large in size; the changes between them are 71% off (mark 50%), and 24 of 27 go the right way. This missed our marks. A search with twice the effort, from another seed, found a lower form, by over 0.02 J/m², in 3 of 34 films with an ending or moved ions that keep their phase. The largest gain was 0.09 J/m², or 8% of their mean surface energy. The records give the forms so found, but a film with no such start may have missed as much. With hydrogen on the faces, the levels depend on which of several nearly tied arrangements is lowest. In 33 of our first 94 watered films with several forms, those within 0.1 eV of each other differed by over 0.5 eV in the vacuum's step, and by up to 1.9 eV, or 30% of an ionisation energy. One-shot gaps are wider than self-consistent ones by 10% in TiO2, 32% in CeO2, and within 5% of them in our other compounds that had both."}], "members": [{"member": "nothing", "note": "Its faces have over 11 μC/cm² of uncancelled charge.", "r²SCAN+rVV10": 2.76, "one-shot HSE06": 3.98}, {"member": "1 × (OH⁻ added on the polarisation's positive face and H⁺ added on its negative one)", "r²SCAN+rVV10": 4.42, "one-shot HSE06": 5.63}], "agreement": {"margin": 0.05, "one-shot HSE06 against r²SCAN+rVV10": {"on_each_member's_sign": {"agree": 2, "disagree": 0}, "on_each_pair's_order": {"agree": 1, "disagree": 0}, "mean_difference": 1.22, "mean_absolute_difference_as_percent_of_the_mean_size": 33.8, "mean_absolute_difference_in_changes_between_members_as_percent_of_their_mean_size": 0.6}}}, {"quantity": "the mean strain of the free lattice, in per cent", "methods_and_checks": [{"for": ["nothing"], "about": "Single points, in VASP unless another code is named, on r²SCAN+rVV10 structures that the learned potential PET-MAD searched, at 0 K with static nuclei. One-shot HSE06 is HSE06's energy and levels on r²SCAN+rVV10's orbitals, without self-consistency. It hasn't been checked against measurements. A search with twice the effort, from another seed, found a lower form, by over 0.02 J/m², in 0 of 40 bare films that keep their phase. The largest gain was 0.00 J/m², or 0% of their mean surface energy. The records give the forms so found, but a film with no such start may have missed as much."}, {"for": ["1 × (OH⁻ added on the polarisation's positive face and H⁺ added on its negative one)"], "about": "Single points, in VASP unless another code is named, on r²SCAN+rVV10 structures that the learned potential PET-MAD searched, at 0 K with static nuclei. One-shot HSE06 is HSE06's energy and levels on r²SCAN+rVV10's orbitals, without self-consistency. It hasn't been checked against measurements. A search with twice the effort, from another seed, found a lower form, by over 0.02 J/m², in 3 of 34 films with an ending or moved ions that keep their phase. The largest gain was 0.09 J/m², or 8% of their mean surface energy. The records give the forms so found, but a film with no such start may have missed as much."}], "members": [{"member": "nothing", "note": "Its faces have over 11 μC/cm² of uncancelled charge.", "r²SCAN+rVV10": -1.15}, {"member": "1 × (OH⁻ added on the polarisation's positive face and H⁺ added on its negative one)", "r²SCAN+rVV10": -1.48}]}, {"quantity": "the vacuum's level beside the polarisation's negative face, over that beside its positive one, in eV", "methods_and_checks": [{"for": ["nothing"], "about": "Single points, in VASP unless another code is named, on r²SCAN+rVV10 structures that the learned potential PET-MAD searched, at 0 K with static nuclei. One-shot HSE06 is HSE06's energy and levels on r²SCAN+rVV10's orbitals, without self-consistency. It hasn't been checked against measurements. A search with twice the effort, from another seed, found a lower form, by over 0.02 J/m², in 0 of 40 bare films that keep their phase. The largest gain was 0.00 J/m², or 0% of their mean surface energy. The records give the forms so found, but a film with no such start may have missed as much."}, {"for": ["1 × (OH⁻ added on the polarisation's positive face and H⁺ added on its negative one)"], "about": "Single points, in VASP unless another code is named, on r²SCAN+rVV10 structures that the learned potential PET-MAD searched, at 0 K with static nuclei. One-shot HSE06 is HSE06's energy and levels on r²SCAN+rVV10's orbitals, without self-consistency. It hasn't been checked against measurements. A search with twice the effort, from another seed, found a lower form, by over 0.02 J/m², in 3 of 34 films with an ending or moved ions that keep their phase. The largest gain was 0.09 J/m², or 8% of their mean surface energy. The records give the forms so found, but a film with no such start may have missed as much. With hydrogen on the faces, the levels depend on which of several nearly tied arrangements is lowest. In 33 of our first 94 watered films with several forms, those within 0.1 eV of each other differed by over 0.5 eV in the vacuum's step, and by up to 1.9 eV, or 30% of an ionisation energy."}], "members": [{"member": "nothing", "note": "Its faces have over 11 μC/cm² of uncancelled charge.", "r²SCAN+rVV10": 2.1, "r²SCAN": 2.1, "PBEsol": 1.91, "LDA": 1.92}, {"member": "1 × (OH⁻ added on the polarisation's positive face and H⁺ added on its negative one)", "r²SCAN+rVV10": -0.11, "r²SCAN": -0.11, "PBEsol": -0.11, "LDA": -0.1}], "agreement": {"margin": 0.05, "all methods": {"on_each_member's_sign": {"agree": 2, "disagree": 0}, "on_each_pair's_order": {"agree": 1, "disagree": 0}}, "r²SCAN against r²SCAN+rVV10": {"on_each_member's_sign": {"agree": 2, "disagree": 0}, "on_each_pair's_order": {"agree": 1, "disagree": 0}, "mean_difference": 0.0, "mean_absolute_difference_as_percent_of_the_mean_size": 0.0, "mean_absolute_difference_in_changes_between_members_as_percent_of_their_mean_size": 0.0}, "PBEsol against r²SCAN+rVV10": {"on_each_member's_sign": {"agree": 2, "disagree": 0}, "on_each_pair's_order": {"agree": 1, "disagree": 0}, "mean_difference": -0.095, "mean_absolute_difference_as_percent_of_the_mean_size": 8.6, "mean_absolute_difference_in_changes_between_members_as_percent_of_their_mean_size": 8.6}, "LDA against r²SCAN+rVV10": {"on_each_member's_sign": {"agree": 2, "disagree": 0}, "on_each_pair's_order": {"agree": 1, "disagree": 0}, "mean_difference": -0.085, "mean_absolute_difference_as_percent_of_the_mean_size": 8.6, "mean_absolute_difference_in_changes_between_members_as_percent_of_their_mean_size": 8.6}}}, {"quantity": "the polar shift in the film's middle, as a percentage of the crystal's", "methods_and_checks": [{"for": ["nothing"], "about": "Single points, in VASP unless another code is named, on r²SCAN+rVV10 structures that the learned potential PET-MAD searched, at 0 K with static nuclei. One-shot HSE06 is HSE06's energy and levels on r²SCAN+rVV10's orbitals, without self-consistency. It hasn't been checked against measurements. A search with twice the effort, from another seed, found a lower form, by over 0.02 J/m², in 0 of 40 bare films that keep their phase. The largest gain was 0.00 J/m², or 0% of their mean surface energy. The records give the forms so found, but a film with no such start may have missed as much."}, {"for": ["1 × (OH⁻ added on the polarisation's positive face and H⁺ added on its negative one)"], "about": "Single points, in VASP unless another code is named, on r²SCAN+rVV10 structures that the learned potential PET-MAD searched, at 0 K with static nuclei. One-shot HSE06 is HSE06's energy and levels on r²SCAN+rVV10's orbitals, without self-consistency. It hasn't been checked against measurements. A search with twice the effort, from another seed, found a lower form, by over 0.02 J/m², in 3 of 34 films with an ending or moved ions that keep their phase. The largest gain was 0.09 J/m², or 8% of their mean surface energy. The records give the forms so found, but a film with no such start may have missed as much. With hydrogen on the faces, the levels depend on which of several nearly tied arrangements is lowest. In 33 of our first 94 watered films with several forms, those within 0.1 eV of each other differed by over 0.5 eV in the vacuum's step, and by up to 1.9 eV, or 30% of an ionisation energy."}], "members": [{"member": "nothing", "note": "Its faces have over 11 μC/cm² of uncancelled charge.", "r²SCAN+rVV10": 77.0}, {"member": "1 × (OH⁻ added on the polarisation's positive face and H⁺ added on its negative one)", "r²SCAN+rVV10": 110.0}]}]}